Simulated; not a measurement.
{"material": "amorphous SiO₂/largely crystalline HfO₂ with an oxide layer of 75% La and 25% Al", "family": "dipole layers between amorphous silica and largely crystalline hafnia", "design": {"dopant": "La", "codopant": "Al", "share": 25}, "added_cations_1e14_per_cm2": {"Al": 1.81, "La": 5.44}, "method": "Learned potentials made this structure. NEP89 quenched the two films, and PET-MAD relaxed them, and then, with every mass set to 25 u, melted the middle of the stack at 5000 K, held it at 3200 K for 4.5 ps, cooled it to 1400 K in 9 ps and then to 100 K, and relaxed it. r²SCAN at 500 eV (PAW, Γ point, dipole correction) then relaxed it for up to 12 steps, towards 0.12 eV/Å. Atoms tagged 0 stayed where the potentials put them, and those tagged 2 moved as one body. The undoped stacks' and crystalline oxides' values were calculated beforehand in the DFT code, with the same PAW files. A threshold shift is the vacuum step of a blank, which is the same stack with a layer of HfO₂, less this stack's.", "check_against_measurements": "This method missed its check: for six elements, differences between mean shifts were 0.32 V off, where 0.25 was allowed and predicting no change gives 0.44. That supports a large change's direction, and not its size. The other quantities are unchecked. Measured with Al alone, in other stacks: +40 mV for each 10¹⁴/cm² (Suarez-Segovia et al., IEEE Electron Device Letters), and +0.12 V for 0.56 nm of its oxide (Zheng et al., IEEE Transactions on Electron Devices, 2022).", "limits": "There is no silicon channel, gate metal or fixed charge, and the layer was put at the interface by hand. The potentials have no explicit long-range electrostatics. PET-MAD's energies favour large dipoles more than r²SCAN's do, so it probably exaggerates differences between layers. The slab's free faces can set its gap. The melt's height is fixed by an assumed volume for each oxide, which the added thickness mostly repeats.", "note": "This is one small glass. Its step scatters from glass to glass by 0.6 to 1.2 V, depending on the layer, so only the mean of many is a prediction. A state's shares are as the DFT code divides it among the atoms, and another division would give other shares.", "zero_of_the_shifts": "The blank only adds HfO₂ to HfO₂, which should shift nothing, yet its vacuum step lies 0.26 ± 0.05 V from that of the stack with no layer, for an unknown cause. So the zero of these shifts is unsure by about that much, and those from the blank were mostly more negative than the measured ones.", "threshold_shift_of_all_cells_V": {"mean": -0.486, "standard_error": 0.073, "cells": 128, "mean_from_the_stack_with_no_layer": -0.221}, "r2SCAN": {"vacuum_step_hafnia_less_silica_eV": -1.252, "slab_gap_eV": 4.444, "highest_filled_state_shares": {"Si": 0.0, "O": 0.95, "Hf": 0.04, "La": 0.0, "Al": 0.0}, "lowest_empty_state_shares": {"Si": 0.02, "O": 0.39, "Hf": 0.04, "La": 0.54, "Al": 0.0}, "threshold_shift_V": -0.141, "largest_force_left_eV_per_angstrom": 0.097, "dopants": {"Al": {"effective_coordination_number": 4.45, "oxygen_bond_angstrom": 1.815, "share_of_its_oxygens_on_Si": 0.33, "share_of_its_oxygens_on_Hf": 0.67}, "La": {"effective_coordination_number": 4.63, "oxygen_bond_angstrom": 2.39, "share_of_its_oxygens_on_Si": 0.3, "share_of_its_oxygens_on_Hf": 0.6}}, "Si_O_Si_bridges": 43, "oxygens_on_one_Si": 10, "O_O_bonds": 0}, "structure_from_the_learned_potentials": {"cell_angstrom": [10.5, 10.5, 29.0], "elements": "Si O O O O O O O O O Si Si O Si O O O O O Si O O Si Si Si O O Si O O O O O Si Si Si Si O O O Si O Si O O Si O Si O O O O O O O Si Si O O Si O Si Si O O Si O O O O O Si Hf Hf O Hf Hf O O O Hf O Hf O O O O O O O O O O O Hf Hf O O O O O O O O O O O Hf O O O Hf O Hf Hf O Hf O O Hf O Hf Hf O O Hf O O Hf O O Hf Hf O Hf O O O Hf O Hf O O Hf O La Al La O La O O O La Al O O La O La O O O O", "tags": "01001000000011111010000110011010001111010101011010101011001001100001111011121212221222222221112211222112122112121211121212221112211121211112122111111111111111111111", "positions_angstrom": [[1.001, 0.464, 6.119], [1.043, 9.445, 9.923], [0.733, 9.462, 5.493], [10.414, 1.648, 5.778], [2.961, 9.233, 12.101], [9.079, 9.995, 8.457], [3.467, 5.588, 7.332], [7.79, 6.24, 5.131], [2.524, 7.428, 5.506], [0.857, 7.606, 7.444], [3.625, 1.691, 6.583], [9.263, 5.832, 5.714], [0.87, 2.877, 11.436], [1.796, 9.389, 16.58], [5.687, 4.09, 11.06], [7.82, 4.397, 12.453], [10.119, 4.268, 14.008], [1.061, 4.887, 7.681], [0.847, 0.198, 12.18], [0.24, 6.236, 8.074], [2.949, 3.075, 7.07], [9.174, 3.035, 7.811], [0.988, 7.881, 5.842], [9.095, 5.179, 13.195], [2.097, 3.865, 11.085], [4.939, 6.402, 5.183], [7.831, 2.153, 5.753], [10.485, 1.485, 11.598], [0.258, 6.454, 9.662], [4.55, 7.909, 7.263], [4.723, 1.792, 10.055], [6.599, 3.22, 7.811], [0.977, 0.293, 7.725], [2.572, 4.368, 7.944], [7.302, 4.035, 10.965], [0.081, 10.438, 9.028], [0.532, 6.456, 11.246], [7.28, 9.097, 10.338], [10.41, 6.859, 5.121], [1.415, 8.142, 15.624], [3.802, 6.824, 6.298], [7.7, 2.58, 10.23], [9.294, 2.764, 6.187], [7.893, 4.825, 9.631], [5.089, 1.95, 5.915], [5.745, 8.499, 10.566], [2.593, 4.022, 9.529], [7.906, 3.385, 8.788], [1.723, 5.384, 11.614], [3.947, 0.714, 7.816], [5.505, 8.087, 12.091], [9.305, 6.053, 7.338], [10.219, 1.158, 10.013], [6.349, 5.993, 7.293], [3.383, 3.303, 11.881], [4.827, 2.724, 11.39], [7.565, 9.588, 8.787], [6.233, 4.165, 5.356], [0.834, 7.888, 11.934], [6.339, 5.727, 5.686], [6.504, 0.295, 8.561], [4.96, 0.511, 9.087], [1.478, 9.351, 11.52], [2.498, 0.951, 5.671], [7.126, 8.416, 7.768], [6.422, 2.822, 6.224], [9.533, 4.225, 5.462], [8.396, 6.217, 14.251], [5.622, 7.205, 9.584], [5.528, 1.958, 12.594], [4.726, 9.65, 9.97], [5.906, 7.376, 7.998], [1.682, 2.621, 19.766], [8.687, 2.854, 19.662], [7.024, 9.447, 20.127], [8.826, 7.04, 23.45], [3.577, 0.158, 18.614], [1.822, 8.294, 21.865], [1.753, 0.996, 18.492], [1.825, 0.32, 22.06], [3.574, 9.706, 22.349], [5.324, 8.294, 21.867], [7.02, 5.499, 18.422], [0.078, 5.89, 23.873], [3.574, 3.084, 23.82], [8.825, 5.568, 22.064], [0.075, 8.33, 23.822], [5.323, 3.044, 21.864], [7.07, 3.082, 23.82], [7.074, 8.333, 23.825], [3.576, 0.643, 23.874], [8.857, 9.753, 18.345], [3.594, 4.18, 20.259], [3.598, 6.872, 20.091], [3.575, 4.455, 22.349], [0.075, 9.705, 22.352], [4.0, 4.87, 15.599], [5.294, 9.343, 18.119], [0.075, 3.082, 23.818], [7.074, 0.643, 23.879], [1.825, 3.045, 21.864], [7.006, 1.627, 19.97], [7.159, 2.642, 14.904], [3.575, 5.893, 23.876], [5.158, 1.44, 18.096], [8.824, 8.295, 21.867], [5.326, 0.319, 22.06], [7.076, 0.33, 18.306], [5.255, 6.602, 18.194], [5.324, 5.569, 22.061], [2.014, 6.476, 18.11], [7.074, 9.705, 22.354], [6.678, 0.126, 16.238], [1.826, 7.04, 23.447], [5.282, 2.742, 19.809], [10.5, 5.671, 16.45], [5.365, 8.032, 19.748], [8.824, 0.318, 22.065], [3.258, 10.156, 16.326], [5.325, 1.79, 23.448], [8.537, 7.004, 17.972], [8.824, 1.791, 23.449], [5.324, 7.04, 23.45], [7.073, 5.894, 23.874], [6.713, 7.863, 15.682], [5.284, 9.25, 15.895], [3.56, 1.659, 20.053], [0.075, 0.643, 23.874], [1.826, 1.792, 23.447], [0.106, 4.097, 20.198], [0.036, 6.904, 19.767], [1.839, 7.923, 19.781], [7.073, 4.456, 22.349], [10.267, 1.605, 19.625], [0.076, 4.456, 22.348], [7.088, 6.93, 19.977], [7.01, 4.217, 20.123], [3.615, 9.422, 20.222], [8.762, 8.184, 19.7], [1.827, 5.57, 22.057], [0.266, 5.36, 18.454], [3.571, 8.334, 23.819], [8.824, 3.044, 21.865], [3.632, 5.39, 18.67], [8.212, 1.95, 17.788], [7.21, 0.88, 13.486], [4.266, 8.805, 13.142], [5.963, 6.074, 14.525], [0.376, 10.148, 16.824], [8.942, 3.566, 15.965], [6.948, 4.882, 16.425], [0.221, 9.428, 20.068], [5.185, 10.015, 14.053], [5.327, 2.931, 16.142], [0.078, 0.112, 18.61], [2.224, 8.987, 18.139], [1.869, 3.967, 18.257], [9.142, 7.758, 15.973], [4.115, 7.634, 14.518], [2.105, 6.016, 15.202], [9.199, 1.579, 12.53], [8.904, 4.393, 18.299], [9.683, 5.984, 11.944], [5.226, 4.054, 18.247]]}, "structure_after_r2SCAN": {"cell_angstrom": [10.5, 10.5, 29.0], "elements": "Si O O O O O O O O O Si Si O Si O O O O O Si O O Si Si Si O O Si O O O O O Si Si Si Si O O O Si O Si O O Si O Si O O O O O O O Si Si O O Si O Si Si O O Si O O O O O Si Hf Hf O Hf Hf O O O Hf O Hf O O O O O O O O O O O Hf Hf O O O O O O O O O O O Hf O O O Hf O Hf Hf O Hf O O Hf O Hf Hf O O Hf O O Hf O O Hf Hf O Hf O O O Hf O Hf O O Hf O La Al La O La O O O La Al O O La O La O O O O", "tags": "01001000000011111010000110011010001111010101011010101011001001100001111011121212221222222221112211222112122112121211121212221112211121211112122111111111111111111111", "positions_angstrom": [[1.001, 0.464, 6.119], [0.978, 9.418, 9.886], [0.733, 9.462, 5.493], [10.414, 1.648, 5.778], [2.918, 9.141, 11.926], [9.079, 9.995, 8.457], [3.467, 5.588, 7.332], [7.79, 6.24, 5.131], [2.524, 7.428, 5.506], [0.857, 7.606, 7.444], [3.625, 1.691, 6.583], [9.263, 5.832, 5.714], [0.826, 2.897, 11.408], [1.634, 9.19, 16.23], [5.638, 4.081, 11.026], [7.781, 4.352, 12.425], [10.177, 4.395, 13.813], [1.061, 4.887, 7.681], [0.874, 0.218, 12.132], [0.24, 6.236, 8.074], [2.949, 3.075, 7.07], [9.174, 3.035, 7.811], [0.988, 7.881, 5.842], [9.05, 5.228, 13.051], [2.043, 3.895, 11.071], [4.939, 6.402, 5.183], [7.831, 2.153, 5.753], [10.469, 1.488, 11.577], [0.308, 6.488, 9.636], [4.55, 7.909, 7.263], [4.69, 1.765, 10.081], [6.599, 3.22, 7.811], [0.977, 0.293, 7.725], [2.572, 4.368, 7.944], [7.252, 4.006, 10.94], [0.064, 10.445, 9.011], [0.479, 6.48, 11.217], [7.281, 9.084, 10.335], [10.41, 6.859, 5.121], [1.234, 7.951, 15.272], [3.802, 6.824, 6.298], [7.669, 2.558, 10.215], [9.294, 2.764, 6.187], [7.865, 4.816, 9.629], [5.089, 1.95, 5.915], [5.751, 8.466, 10.532], [2.581, 4.05, 9.535], [7.906, 3.385, 8.788], [1.661, 5.408, 11.64], [3.947, 0.714, 7.816], [5.493, 8.015, 12.036], [9.305, 6.053, 7.338], [10.208, 1.17, 9.992], [6.349, 5.993, 7.293], [3.324, 3.34, 11.876], [4.763, 2.732, 11.396], [7.565, 9.588, 8.787], [6.233, 4.165, 5.356], [0.709, 7.911, 11.922], [6.339, 5.727, 5.686], [6.504, 0.295, 8.561], [4.958, 0.505, 9.085], [1.414, 9.336, 11.466], [2.498, 0.951, 5.671], [7.126, 8.416, 7.768], [6.422, 2.822, 6.224], [9.533, 4.225, 5.462], [8.328, 6.281, 14.045], [5.632, 7.167, 9.572], [5.416, 2.03, 12.655], [4.743, 9.628, 9.947], [5.906, 7.376, 7.998], [1.51, 2.415, 19.403], [8.524, 2.632, 19.331], [6.852, 9.238, 19.77], [8.644, 6.81, 23.093], [3.391, -0.034, 18.26], [1.641, 8.064, 21.509], [1.564, 0.798, 18.12], [1.644, 0.089, 21.704], [3.393, 9.476, 21.992], [5.143, 8.064, 21.511], [6.856, 5.303, 18.114], [-0.104, 5.66, 23.517], [3.393, 2.853, 23.464], [8.644, 5.337, 21.707], [-0.107, 8.1, 23.466], [5.142, 2.813, 21.507], [6.889, 2.852, 23.463], [6.893, 8.102, 23.468], [3.395, 0.413, 23.517], [8.704, 9.502, 17.991], [3.411, 3.969, 19.867], [3.443, 6.646, 19.716], [3.394, 4.225, 21.992], [-0.107, 9.475, 21.995], [3.756, 4.721, 15.467], [5.112, 9.162, 17.783], [-0.106, 2.852, 23.462], [6.892, 0.413, 23.522], [1.644, 2.815, 21.508], [6.827, 1.424, 19.61], [7.091, 2.428, 14.737], [3.394, 5.662, 23.52], [4.986, 1.241, 17.713], [8.642, 8.064, 21.511], [5.145, 0.088, 21.703], [6.947, 0.141, 17.954], [5.102, 6.409, 17.84], [5.142, 5.339, 21.704], [1.814, 6.268, 17.813], [6.893, 9.475, 21.997], [6.64, -0.075, 15.921], [1.645, 6.809, 23.091], [5.104, 2.535, 19.442], [10.297, 5.531, 16.213], [5.182, 7.819, 19.396], [8.642, 0.088, 21.708], [3.065, 10.0, 15.995], [5.144, 1.56, 23.091], [8.384, 6.776, 17.716], [8.643, 1.56, 23.092], [5.143, 6.81, 23.093], [6.892, 5.663, 23.517], [6.609, 7.755, 15.482], [5.136, 9.097, 15.646], [3.382, 1.444, 19.689], [-0.106, 0.412, 23.518], [1.644, 1.562, 23.091], [-0.075, 3.873, 19.867], [-0.133, 6.705, 19.488], [1.686, 7.707, 19.433], [6.892, 4.226, 21.992], [10.108, 1.382, 19.322], [-0.106, 4.225, 21.992], [6.891, 6.714, 19.675], [6.836, 3.998, 19.789], [3.423, 9.204, 19.864], [8.581, 7.966, 19.387], [1.646, 5.34, 21.701], [0.078, 5.173, 18.186], [3.389, 8.103, 23.463], [8.642, 2.814, 21.509], [3.471, 5.182, 18.258], [8.154, 1.711, 17.477], [7.117, 0.718, 13.333], [4.191, 8.747, 12.987], [5.867, 6.016, 14.317], [0.184, 9.907, 16.487], [8.815, 3.423, 15.696], [6.807, 4.723, 16.09], [0.056, 9.22, 19.716], [5.054, 10.008, 13.843], [5.115, 2.771, 15.76], [-0.096, -0.094, 18.281], [2.059, 8.77, 17.779], [1.648, 3.748, 17.887], [9.042, 7.756, 15.81], [4.089, 7.619, 14.37], [1.762, 5.723, 14.915], [9.192, 1.541, 12.525], [8.724, 4.186, 17.987], [9.568, 5.983, 11.745], [5.093, 3.852, 17.894]]}, "run_times": ["melt and quench of 2 cells with the learned potential PET-MAD, 64 runs (164 atoms): 2,437 to 4,564 s each on 4 vCPUs (AMD EPYC, Intel Xeon).", "r²SCAN relaxation, 128 runs (164 atoms): 139 to 1,220 s each on 16 vCPUs (AMD EPYC, Intel Xeon).", "HSE06 single point, 4 runs (164 atoms): 522 to 1,167 s each on 16 vCPUs (AMD EPYC, Intel Xeon)."]}